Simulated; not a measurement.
{"step": "Ni(Me-amd)2* → Ni(CH3NC(CH3)NCH2)(Me-amd)* + H*", "abbreviations": {"Me-amd": "N,N'-dimethylacetamidinate, C4H9N2"}, "face": "NiSi(010)", "about": "Part of a network of reactions for the thermal atomic layer deposition of NiSi on itself. The slab was cut from the crystal at rev-vdW-DF2's lattice (a = 5.156, b = 3.364, c = 5.600 Å), and is 6.7 Å thick, with its lowest 40% of atoms held and Ni and Si outermost. In rev-vdW-DF2 its surface energy is 16% above that of the lowest face that was tried, (111), at chemical potentials midway between those of the film's equilibria with its two neighbouring solids. In rev-vdW-DF2's tests of this slab with Cl, CO and an adatom, a finer k-mesh than the energies' moved an energy of adsorption by up to 0.01 eV (0.9%), a wider cell (where the site was the same) by 0.05 eV (3.9%), and more held layers by 0.03 eV (2.3%), where the percentages are of those energies' mean size. Large adsorbates in the wide cell also shift the top atoms sideways, by up to 0.5 Å, which those tests don't cover. ", "method": "Plane-wave PAW DFT in our DFT code. rev-vdW-DF2 made the structures and vibrations, from starts that learned potentials proposed, and r²SCAN+rVV10, optB88-vdW and RPBE are single points on those structures. optB88-vdW is close kin to rev-vdW-DF2, so their agreement shows little, and RPBE has no dispersion, so it binds large fragments too weakly. A star marks what is adsorbed. Each fragment is alone in its cell on a clean face, where a film that grows is crowded and rough. Energies are electronic, with no zero-point energy unless they say so. The slab is Ni60Si60, with its lowest 48 atoms held, in a cell of 1.73 nm² by 25 Å, with a dipole correction. Its k-mesh is 2×2 shifted for structures and 3×3 shifted for energies, which are extrapolated from a Gaussian smearing of 0.2 eV. Each energy had a search for lower electronic states. rev-vdW-DF2's also tested for a magnet, and the other methods have spin only where it found one. Wavenumbers are with the slab held still, so by the reduced mass the stretch of a bond to one of its atoms is too low, by up to about half where that atom is much the lighter. Reactants and products are each at their lowest found, and apart, from runs that aren't among those timed here. For a metal complex that any cycle doses, a whole silane, H2, O2, O3 and N2O, that is only among the forms in which it lands from the gas. Free molecules and solids were relaxed in rev-vdW-DF2 too, in cells and meshes of their own, and each method has one cutoff for them and the slab. Atoms count as bonded within 1.22 times the sum of their covalent radii plus 0.1 Å, and hollows of different stacking aren't told apart.", "search": "The learned potential PET-MAD began 18 scans and 40 guesses with the bonds half made, and refined the lowest, which it also tried at 24 other places. Another learned potential climbed from 32 copies of the lowest tops. DFT tried 4 of the lowest paths, and a lower one may exist. Moves between sites and conformers are taken to be faster than the step. One calculator jumped between all these structures, which is the likely cause of any warning on its trajectory's energy.", "known_errors": ["Against 15 barriers of small molecules on Ru, Rh, Ir and NiAl, derived from measurements (three are those of functionals that match molecular beams, one of them RPBE), the mean absolute error was 0.41 eV (46% of the mean size) in rev-vdW-DF2, 0.50 (55%) in r²SCAN+rVV10, 0.35 (39%) in optB88-vdW and 0.16 (18%) in RPBE. On average rev-vdW-DF2 put the 7 from the gas 0.56 eV (77%) too low, the 5 splittings on the surface 0.29 eV (31%) too low and the 3 recombinations 0.28 eV (22%) too high. In rev-vdW-DF2, 29 differences between them of over 0.2 eV (0.87 on average) were 58% off, and 86% had the right sign. So rev-vdW-DF2 missed our pass mark (0.2 eV and 25%, with differences under 50% off and 85% right in sign). RPBE met it. Trends between faces are barely tested. No measured case had a halogen, a precursor or a large ligand, or was on Mo or a silicide.", "In all 26 whole reactions that were checked against tabulated enthalpies (of metal halides, carbonyls and RuO₄), all four methods put the way from the gaseous precursor to the film too far uphill, by a mean 1.6 to 1.9 eV a molecule (47% to 57% of the mean size). Their spread doesn't show this error, and how it's shared among the steps is unknown.", "A random 162 steps were searched again on PET-MAD alone, about three times as hard and from another seed. In rev-vdW-DF2 its top was over 0.1 eV lower (about 14% of a typical barrier) in 24, and that much higher in 11. Only 10 of the lower ones were converged saddles that lead to the products, and those were at most 0.5 eV lower.", "As a test of the program alone, VASP made r²SCAN+rVV10 single points on the same structures for 1099 steps of smaller fragments without spin. Its barriers differed from our DFT code's by a mean 0.004 eV (0.6% of their mean size), and by at most 0.03."], "outcome": "The top is a saddle that was converged on DFT's forces, with a negative curvature along its mode. DFT relaxations from its two sides gave the structures before and after it. Those could stop at 0.05 eV/Å, so either may be a shelf and no true minimum.", "top_above_the_reactants_eV": {"rev-vdW-DF2": 1.05, "r²SCAN+rVV10": 1.19, "optB88-vdW": 0.99, "RPBE": 1.11, "range": "0.20 eV, 18% of their mean size (0.20 eV without RPBE)"}, "top_above_the_free_molecule_eV": {"rev-vdW-DF2": -3.92, "r²SCAN+rVV10": -4.33, "optB88-vdW": -3.87, "signs": "agree"}, "reaction_energy_eV": {"rev-vdW-DF2": -0.35, "r²SCAN+rVV10": -0.44, "optB88-vdW": -0.42, "signs": "agree"}, "rates": {"about": "By transition-state theory, at kT/h over the highest in free energy of the top and the two sides, with no tunnelling, diffusion or count of equivalent paths. Where two fragments meet, a constant is per site, and is to be multiplied by both coverages. The adsorbate's atoms vibrate harmonically on a rigid slab, with imaginary modes and those under 50 cm⁻¹ raised to that, which understates the entropy of what is loosely bound.", "°C": [200, 300, 400], "forward": {"rev-vdW-DF2_zero_point_change_to_the_top_eV": -0.18, "rev-vdW-DF2_prefactor_over_the_top_at_300_°C_per_s": "8.4e+12", "log10_rate_constant_per_s": {"rev-vdW-DF2": [3.6, 5.3, 6.5], "r²SCAN+rVV10": [2.2, 4.1, 5.5], "optB88-vdW": [4.2, 5.8, 6.9], "RPBE": [3.0, 4.8, 6.1], "range": [2.0, 1.7, 1.4], "range_without_RPBE": [2.0, 1.7, 1.4]}}, "backward": {"rev-vdW-DF2_zero_point_change_to_the_top_eV": -0.07, "rev-vdW-DF2_prefactor_over_the_top_at_300_°C_per_s": "1.3e+13", "log10_rate_constant_per_s": {"rev-vdW-DF2": [-1.1, 1.4, 3.2], "r²SCAN+rVV10": [-3.6, -0.6, 1.5], "optB88-vdW": [-1.3, 1.3, 3.1], "RPBE": [0.4, 2.7, 4.3], "range": [4.0, 3.3, 2.8], "range_without_RPBE": [2.5, 2.0, 1.7]}}, "from_the_gas": {"about": "Of an ideal gas that is trapped at every collision, and then either leaves or takes this step, on 15 sites a nm².", "collisions_per_site_and_s_at_10_Pa": [5300.0, 4800.0, 4500.0], "log10_chance_per_collision": {"rev-vdW-DF2": [0.0, 0.0, 0.0], "r²SCAN+rVV10": [0.0, 0.0, 0.0], "optB88-vdW": [0.0, 0.0, 0.0], "RPBE": [0.0, 0.0, 0.0], "range": [0.0, 0.0, 0.0], "range_without_RPBE": [0.0, 0.0, 0.0]}}}, "in_rev-vdW-DF2": {"apart": {"Ni(Me-amd)2*": "Ni to 2 Ni and 3 Si; N to 1 Si (×2); N to 1 Ni", "Ni(CH3NC(CH3)NCH2)(Me-amd)*": "Ni to 2 Ni and 2 Si; C to 1 Si; N to 1 Si (×2)", "H*": "H to 1 Si"}, "along_the_path": {"before": {"eV_against_the_top_on_the_structures_mesh": -1.07, "parting_C28–H29_Å": 1.11, "bonded": "Ni to 2 Ni and 3 Si; N to 1 Si (×2)"}, "top": {"eV_against_the_top_on_the_structures_mesh": 0.0, "parting_C28–H29_Å": 2.1, "bonded": "Ni to 2 Ni and 2 Si; N to 1 Si (×2); H to 1 Si"}, "after": {"eV_against_the_top_on_the_structures_mesh": -0.03, "parting_C28–H29_Å": 2.66, "bonded": "Ni to 2 Ni and 2 Si; N to 1 Si (×2); H to 1 Si"}}, "at_the_top": {"bonds_to_the_slab_Å": {"Ni1–Si(s)": [2.28, 2.35], "Ni1–Ni(s)": [2.49, 2.58], "N6–Si(s)": [1.82], "N27–Si(s)": [1.95], "H29–Si(s)": [1.55]}, "own_bonds_Å": {"C2–N6": 1.47, "N6–C7": 1.38, "C7–C8": 1.5, "Ni1–N12": 2.0, "C7–N12": 1.31, "N12–C13": 1.46, "Ni1–N21": 1.93, "C17–N21": 1.46, "N21–C22": 1.31, "C22–C23": 1.5, "C22–N27": 1.41, "N27–C28": 1.33}, "bader_charge_e": -1.49, "bader_charges_e": {"Ni1": 0.19, "C2": 0.31, "N6": -1.41, "C7": 1.01, "C8": 0.01, "N12": -1.13, "C13": 0.32, "C17": 0.32, "N21": -1.09, "C22": 0.95, "C23": 0.01, "N27": -1.38, "C28": 0.49}, "work_function_eV": {"clean": 5.02, "with_it": 3.39}, "d_band_centre_of_the_bonded_atoms_when_clean_eV": -2.02, "largest_move_of_a_slab_atom_Å": 0.5, "wavenumbers_cm-1": "130i 55 60 63 76 81 104 113 127 141 149 158 165 168 188 194 204 222 250 256 263 274 294 336 347 370 394 407 475 495 498 545 546 580 609 641 682 796 811 815 961 964 992 999 1026 1052 1064 1069 1093 1101 1110 1126 1136 1144 1250 1312 1318 1346 1357 1376 1382 1402 1408 1417 1418 1427 1430 1436 1439 1442 1445 1445 1460 1538 1549 1740 2893 2901 2903 2917 2937 2942 2957 2967 2988 2991 2992 3006 3024 3034 3054 3058 3142", "structure_Å": "Ni1 0.00 0.00 1.01; C2 -2.09 -3.17 2.48; H3 -3.08 -3.67 2.45; H4 -1.76 -3.11 3.53; H5 -1.37 -3.82 1.95; N6 -2.09 -1.85 1.86; C7 -2.14 -0.75 2.68; C8 -3.03 -0.78 3.90; H9 -2.45 -0.64 4.84; H10 -3.59 -1.71 3.97; H11 -3.74 0.06 3.84; N12 -1.46 0.32 2.35; C13 -1.57 1.52 3.17; H14 -1.35 1.31 4.23; H15 -2.59 1.96 3.11; H16 -0.87 2.27 2.80; C17 1.55 -1.36 3.15; H18 0.65 -1.99 3.02; H19 1.65 -1.11 4.22; H20 2.42 -1.96 2.83; N21 1.40 -0.16 2.34; C22 2.23 0.83 2.52; C23 3.37 0.78 3.49; H24 4.21 1.40 3.14; H25 3.74 -0.25 3.60; H26 3.08 1.14 4.49; N27 1.97 2.03 1.84; C28 2.50 3.16 2.28; H29 4.39 2.88 1.40; H30 2.25 4.08 1.75; H31 3.03 3.21 3.23; Ni(s) 0.67 0.18 -1.48; Si(s) 0.95 1.98 0.18; Si(s) 1.19 -1.62 -0.05; Ni(s) -1.36 1.84 0.03; Si(s) -2.55 -1.70 0.10; Si(s) 4.68 2.16 0.06"}}, "notes": ["Whatever has over nine atoms other than H is in a wider cell than the rest. Each energy is taken against its own cell's clean slab."], "doubts": ["Some of these results are doubtful; see the notes after them."], "notes_on_the_results": {"doubts": ["Ni(Me-amd)2* moves distant atoms of the slab by up to 0.48 Å, so its energy may include a change of the face itself.", "Ni(CH3NC(CH3)NCH2)(Me-amd)* moves distant atoms of the slab by up to 0.46 Å, so its energy may include a change of the face itself.", "The top moves distant atoms of the slab by up to 0.49 Å, so its energy may include a change of the face itself."]}, "run_times": ["a search for a fragment's poses with the learned potential PET-MAD (151 atoms): 3,992 s on 16 vCPUs (Intel Xeon).", "a search for a step's saddles with the learned potential PET-MAD (151 atoms): 1,251 s on 16 vCPUs (AMD EPYC).", "rev-vdW-DF2 search for a saddle and its ends in our DFT code, with the learned potential PET-MAD choosing the steps, 2 runs (151 atoms): 1,206 to 3,229 s each on 16 vCPUs (Intel Xeon).", "rev-vdW-DF2 relaxation of a slab in our DFT code (120 atoms): 128 s on 16 vCPUs (Intel Xeon).", "rev-vdW-DF2 single point on a slab in our DFT code, with a search for lower electronic states, 3 runs (120 to 151 atoms): 95 to 1,269 s each on 16 vCPUs (Intel Xeon).", "r²SCAN+rVV10 single point on a slab in our DFT code, with a search for lower electronic states, 2 runs (120 to 151 atoms): 372 to 472 s each on 16 vCPUs (AMD EPYC, Intel Xeon).", "optB88-vdW single point on a slab in our DFT code, with a search for lower electronic states, 2 runs (120 to 151 atoms): 124 to 136 s each on 16 vCPUs (AMD EPYC, Intel Xeon).", "RPBE single point on a slab in our DFT code, with a search for lower electronic states, 2 runs (120 to 151 atoms): 118 to 119 s each on 16 vCPUs (AMD EPYC, Intel Xeon).", "searches for saddles and their ends with a learned potential, and not DFT (151 atoms): 33 s on one shared H100.", "rev-vdW-DF2 force constants of an adsorbate by finite differences in our DFT code, 6 runs (151 atoms): 921 to 1,554 s each on 16 vCPUs (AMD EPYC, Intel Xeon)."]}